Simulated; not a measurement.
{"formula": "In(IO3)3", "space_group": "R-3", "property": "band gap under pressure", "method": {"name": "r²SCAN+rVV10, from cells of slightly less and more volume with the shape and atoms relaxed, at 0 K", "program": "dft", "known_error": "In our tests of r²SCAN on nine mostly stiff crystals without moments, the gap's dE/d ln V was on average 1.0 eV from the measured one and its dE/dP 7 meV per GPa, though a soft crystal's error per GPa can be many times that."}, "notes": ["Its molecules, chains or layers are only weakly bound to one another, so the modulus, and any slope per GPa, is rough.", "The slopes leave out spin–orbit coupling, which can change them.", "The remaining notes are on the crystal's structure and ground state.", "The gap in r²SCAN+rVV10 is typically 20 to 30% too narrow, by our tests."], "caution": "Some of these results are doubtful; see the notes after them.", "values": {"gap_slope_with_pressure_meV_per_GPa": -13.6, "gap_slope_with_log_volume_eV": 0.55, "least_direct_gap_slope_with_log_volume_eV": 0.31, "hydrostatic_bulk_modulus_GPa": 40.4}, "structure": {"cell": {"a": 9.715, "c": 14.076}, "sites": [["In", "6c", 0, 0, 0.1766], ["I", "18f", 0.0049, 0.2971, 0.5822], ["O", "18f", 0.0311, 0.1862, 0.2728], ["O", "18f", 0.0301, 0.7547, 0.5432], ["O", "18f", 0.0454, 0.201, 0.9086]], "relaxed_in": "r²SCAN+rVV10", "starting_structure": "a measured one from the Crystallography Open Database"}, "ground_state": {"method": "r²SCAN+rVV10", "program": "dft", "energy_above_hull_meV_per_atom": 0, "band_gap_eV": 3.54, "band_gap_with_spin_orbit_eV": 3.51, "magnetic_order": "none"}, "notes_on_the_results": {"notes": ["With 2% less and more volume (steps of 0.02 in ln V), and the shape and atoms relaxed, the pressure changes by +0.87 and −0.75 GPa, which is a bulk modulus of 40.4 GPa. Each 1% of volume changes a by 0.22% and c by 0.55%.", "The r²SCAN+rVV10 gap changes by −12 meV when squeezed and by +10 meV when stretched, so dE/d ln V is 0.55 eV and dE/dP is −13.6 meV per GPa.", "The least direct gap changes by −7 meV when squeezed and by +6 meV when stretched, so its dE/d ln V is 0.31 eV and its dE/dP is −7.8 meV per GPa.", "A slope of under 1 eV in the volume is within the method's error, so even its sign is unsure."]}, "run_times": {"this_property": ["r²SCAN+rVV10 relaxation in a fixed cell, 5 runs (26 atoms, 108 k-points): from 14 s (3 steps) to 32 s (8 steps) on 16 vCPUs (AMD EPYC), summing to 1.9 min.", "r²SCAN+rVV10 single point with band energies, 3 runs (26 atoms): from 10 s (32 k-points, bands at 33 k-points) to 14 s (32 k-points, bands at 31 k-points) on 16 vCPUs (AMD EPYC), summing to 34 s.", "Together these used 39 vCPU-minutes."]}}